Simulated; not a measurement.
{"molecule": "P(NEtMe)2(OH)", "what": "How bis(ethylmethylamino)(hydroxy)phosphine ionises, takes up an electron and breaks into ions, in the gas", "formula": "C6H17N2OP", "ligands": {"NEtMe": "ethylmethylamido", "OH": "hydroxo"}, "about": "Each species is calculated as one molecule in vacuum, in its lowest form found. Molecules are chosen to fill series, and some have never been made.", "series": ["The ions of M(NEtMe)2(OH), in the gas", "The ions of P(OH)X2, in the gas", "Ions by the loss of NEtMe from M(NEtMe)2(OH), in the gas", "Ions by the loss of X from P(OH)X2, in the gas", "Ions by the loss of OH from M(NEtMe)2(OH), in the gas", "Ions by the loss of OH from P(OH)X2, in the gas"], "method": {"program": "PySCF 2.15.1, with density fitting. Our own code converges most of its orbitals, by direct minimisation, moves the atoms, and does some of its sums in a faster order.", "structures": "Relaxed in ωB97X-D3(BJ) and def2-TZVP (def2-SVP on C and H past 12 atoms), with core potentials beyond Kr, and with diffuse s and p functions for an anion. Differences of its forces gave the harmonic vibrations. Hirshfeld's charges and spins rest on spherical, spin-restricted Hartree–Fock atoms in their ground configurations, with fractional fillings.", "search": "A neutral's shapes, conformers and spins were searched with the learned potential OrbMol-v2, and then with DFT. Each ion was relaxed in its likely spins, first in def2-SVP, from the neutral's structure, from forms that the potential proposed and, with up to 8 atoms, from stretched and bent ones. It's the lowest form that any start reached, even if its bonds changed. Other isomers weren't searched for, and may lie lower.", "energies": "Differences of single points on those structures, with all electrons and scalar relativity (X2C), in x2c-TZVPPall with diffuse s, p and d functions (on H, x2c-TZVPall with a diffuse s). Each electronic state is the lowest found in ωB97X-D3(BJ), and the other methods start from it. Open shells are unrestricted, and so is a singlet where that was found to lower it. The main method is ωB97M-V, whose VV10 term is added after convergence, and B2GP-PLYP is a double hybrid. Each species has the spin that is lowest in ωB97M-V, unless all three other functionals put another lower. PBE0, and r²SCAN more so, tend to spread a hole or an extra electron too widely, which makes such ions too stable. An anion counts only if it holds its electron, in ωB97M-V and at its own structure, since the energy of one that doesn't depends on the basis.", "shared_terms": "Every method's value includes the same spin–orbit shift, from two-component X2C with Boettger's screening, in a split-valence basis, with 30% exact and 70% non-collinear Slater exchange, whose spin part is scaled where a transition metal's spin would otherwise change. In tests that scaling itself lowered a state by up to 0.14 eV (2% of an ionisation energy), and which states had it isn't recorded. The shift can also miss much of a degenerate level's lowering, which matters most in small radicals of heavy metals. Adiabatic values and thresholds are for 0 K, with the same unscaled zero-point energies. Vertical ones have none. An affinity is positive where the anion lies below the neutral.", "neutrals_whose_search_was_refined_in_PBE0-D3(BJ)_in_dft": ["P(NEtMe)2(OH)", "NEtMe", "P(NEtMe)2", "OH"]}, "checks_against_measurements": ["On 58 measured vertical ionisation energies of main-group molecules (all closed-shell, and mostly halides, hydrides and organics), ωB97M-V is off by a mean of 0.14 eV (1.3%), which passes the limit of 3% that was set beforehand, as do its trends. It had no case like this one, so this counts as unchecked.", "On 34 measured adiabatic ionisation energies of main-group molecules (mostly small hydrides, halides and alkyls, and none of Ga, In, Sn or Zn), ωB97M-V is off by a mean of 0.16 eV (1.6%), which passes the limit of 3% that was set beforehand, as do its trends. It had no case like this one, so this counts as unchecked.", "On 16 measured thresholds of dissociative ionisation (of halomethanes, three hydrides and three carbonyls), ωB97M-V is off by a mean of 0.25 eV (2.1%), which passes the limit of 3% that was set beforehand, as do its trends. It had no case like this one, so this counts as unchecked.", "Vertical affinities and the other thresholds have no check of their own."], "check_of_the_search": "120 of these molecules, of up to 25 atoms, were drawn at random and calculated again from other starts, with twice the search. Of 63 main-group ones, 59 kept their ionisation energies and adiabatic affinity within 0.05 eV (about 0.5% of an ionisation energy), and in 1 a value changed by over 0.2 eV or only one search found the ion. Of 57 with a transition metal, 54 kept their ionisation energies and adiabatic affinity within 0.05 eV (about 0.5% of an ionisation energy), and in none a value changed by over 0.2 eV or only one search found the ion.", "check_in_a_second_code": "Psi4 1.11 repeated ωB97M-V's single points for 56 small molecules drawn at random, from its own first guess and with no search for the electronic state. Of 99 adiabatic ionisation energies and affinities, 88 agree within 0.02 eV (about 0.2% of an ionisation energy, or 1% of an affinity), and 9 differ by over 0.1 eV. In 8 of those Psi4's total energies are the higher, as they would be if it stopped in a higher state. The median difference is 0.3 meV. ", "ionisation": {"vertical_ionisation_energy": {"eV": {"ωB97M-V": 7.86, "PBE0-D3(BJ)": 7.52, "r²SCAN-D4": 7.3, "B2GP-PLYP-D3(BJ)": 7.79}, "agreement": "They agree on its sign, and span 0.56 eV (7% of ωB97M-V's).", "of_which_eV": {"spin–orbit": 0.0}}, "adiabatic_ionisation_energy": {"eV": {"ωB97M-V": 7.18, "PBE0-D3(BJ)": 6.94, "r²SCAN-D4": 6.81, "B2GP-PLYP-D3(BJ)": 7.02}, "agreement": "They agree on its sign, and span 0.37 eV (5% of ωB97M-V's).", "of_which_eV": {"zero-point": 0.02, "spin–orbit": 0.0}}, "the_ion's_relaxation_from_the_neutral's_structure_in_ωB97M-V_eV": -0.7, "the_orbital_that_is_emptied_in_ωB97M-V": {"percent_on": {"N 2p": 72, "H 1s": 12, "C 2p": 6}, "rms_radius_Å": 2.1, "without_that_electron_it_is_a": "doublet"}}, "attachment": {"notes": ["At the neutral's structure, P(NEtMe)2(OH)⁻ isn't bound in these calculations, so no vertical affinity is given.", "No form of P(NEtMe)2(OH)⁻ was found that holds its electron and lies less than 1 eV above P(NEtMe)2(OH), in ωB97X-D3(BJ) and without zero-point energy."]}, "breaking": {"a_threshold_is": "The least energy that an electron has to bring, for two parts at rest in their lowest forms. An ion can appear later than that, since no barrier or rate of breaking is calculated, and attachment happens only at the molecule's resonances, which aren't calculated either. A negative threshold means that the step gives out energy. To break a bond into neutrals or an ion pair, an electron usually has to excite the molecule first, which can take several eV more than the energy given. Only the breaks that are listed were calculated, and another, such as one within a ligand or the loss of H2 or HX, may need less.", "breaks": [{"parts": [{"species": "P(NEtMe)(OH)", "name": "(ethylmethylamido)(hydroxo)phosphorus", "spins": {"P(NEtMe)(OH)": "doublet", "P(NEtMe)(OH)⁺": "singlet", "P(NEtMe)(OH)⁻": "singlet"}, "in_ωB97M-V_eV": {"adiabatic ionisation energy": 5.77, "adiabatic electron affinity": 0.57}}, {"species": "NEtMe", "name": "ethylmethylaminyl radical", "spins": {"NEtMe": "doublet", "NEtMe⁺": "singlet", "NEtMe⁻": "singlet"}, "in_ωB97M-V_eV": {"adiabatic ionisation energy, to NEtMe⁺ (rearranged)": 5.19, "adiabatic electron affinity": 0.57}, "notes": ["NEtMe⁺ has 1 stretched or broken C–H bond (1.97 Å) and 1 new N–H contact at a bonding distance (1.02 Å).", "In the search's def2-SVP, the lowest form with the neutral's bonds is a triplet 3.6 eV higher, which may not be a minimum."]}], "thresholds": [{"bond dissociation energy at 0 K": "P(NEtMe)2(OH) → P(NEtMe)(OH) + NEtMe", "eV": {"ωB97M-V": 3.07, "PBE0-D3(BJ)": 2.89, "r²SCAN-D4": 2.71, "B2GP-PLYP-D3(BJ)": 3.01}, "agreement": "They agree on its sign, and span 0.36 eV (12% of ωB97M-V's).", "of_which_eV": {"zero-point": -0.19, "spin–orbit": 0.0}}, {"dissociative ionisation": "e⁻ + P(NEtMe)2(OH) → P(NEtMe)(OH)⁺ + NEtMe + 2 e⁻", "eV": {"ωB97M-V": 8.84, "PBE0-D3(BJ)": 8.82, "r²SCAN-D4": 8.62, "B2GP-PLYP-D3(BJ)": 8.8}, "agreement": "They agree on its sign, and span 0.22 eV (2% of ωB97M-V's).", "of_which_eV": {"zero-point": -0.13, "spin–orbit": 0.0}, "dissociation_energy_of_P(NEtMe)2(OH)⁺_into_these_in_ωB97M-V_eV": 1.66}, {"dissociative ionisation": "e⁻ + P(NEtMe)2(OH) → P(NEtMe)(OH) + NEtMe⁺ (rearranged) + 2 e⁻", "eV": {"ωB97M-V": 8.27, "PBE0-D3(BJ)": 8.17, "r²SCAN-D4": 8.08, "B2GP-PLYP-D3(BJ)": 8.18}, "agreement": "They agree on its sign, and span 0.19 eV (2% of ωB97M-V's).", "of_which_eV": {"zero-point": -0.06, "spin–orbit": 0.0}, "dissociation_energy_of_P(NEtMe)2(OH)⁺_into_these_in_ωB97M-V_eV": 1.08}, {"dissociative attachment": "e⁻ + P(NEtMe)2(OH) → P(NEtMe)(OH)⁻ + NEtMe", "eV": {"ωB97M-V": 2.51, "PBE0-D3(BJ)": 2.45, "r²SCAN-D4": 2.29, "B2GP-PLYP-D3(BJ)": 2.54}, "agreement": "They agree on its sign, and span 0.25 eV (10% of ωB97M-V's).", "of_which_eV": {"zero-point": -0.23, "spin–orbit": 0.0}}, {"dissociative attachment": "e⁻ + P(NEtMe)2(OH) → P(NEtMe)(OH) + NEtMe⁻", "eV": {"ωB97M-V": 2.51, "PBE0-D3(BJ)": 2.4, "r²SCAN-D4": 2.21, "B2GP-PLYP-D3(BJ)": 2.44}, "agreement": "They agree on its sign, and span 0.30 eV (12% of ωB97M-V's).", "of_which_eV": {"zero-point": -0.27, "spin–orbit": 0.0}}, {"ion pair": "e⁻ + P(NEtMe)2(OH) → P(NEtMe)(OH)⁻ + NEtMe⁺ (rearranged) + e⁻", "eV": {"ωB97M-V": 7.7, "PBE0-D3(BJ)": 7.73, "r²SCAN-D4": 7.65, "B2GP-PLYP-D3(BJ)": 7.71}, "agreement": "They agree on its sign, and span 0.08 eV (1% of ωB97M-V's).", "of_which_eV": {"zero-point": -0.1, "spin–orbit": 0.0}}]}, {"parts": [{"species": "P(NEtMe)2", "name": "bis(ethylmethylamido)phosphorus", "spins": {"P(NEtMe)2": "doublet", "P(NEtMe)2⁺": "singlet", "P(NEtMe)2⁻": "singlet"}, "in_ωB97M-V_eV": {"adiabatic ionisation energy": 5.28, "adiabatic electron affinity": 0.59}}, {"species": "OH", "name": "hydroxyl radical", "spins": {"OH": "doublet", "OH⁺": "triplet", "OH⁻": "singlet"}, "in_ωB97M-V_eV": {"adiabatic ionisation energy": 12.98, "adiabatic electron affinity": 1.7}}], "thresholds": [{"bond dissociation energy at 0 K": "P(NEtMe)2(OH) → P(NEtMe)2 + OH", "eV": {"ωB97M-V": 4.19, "PBE0-D3(BJ)": 3.99, "r²SCAN-D4": 3.94, "B2GP-PLYP-D3(BJ)": 4.09}, "agreement": "They agree on its sign, and span 0.25 eV (6% of ωB97M-V's).", "of_which_eV": {"zero-point": -0.21, "spin–orbit": 0.0}}, {"dissociative ionisation": "e⁻ + P(NEtMe)2(OH) → P(NEtMe)2⁺ + OH + 2 e⁻", "eV": {"ωB97M-V": 9.47, "PBE0-D3(BJ)": 9.39, "r²SCAN-D4": 9.32, "B2GP-PLYP-D3(BJ)": 9.33}, "agreement": "They agree on its sign, and span 0.15 eV (2% of ωB97M-V's).", "of_which_eV": {"zero-point": -0.11, "spin–orbit": 0.0}, "dissociation_energy_of_P(NEtMe)2(OH)⁺_into_these_in_ωB97M-V_eV": 2.29}, {"dissociative ionisation": "e⁻ + P(NEtMe)2(OH) → P(NEtMe)2 + OH⁺ + 2 e⁻", "eV": {"ωB97M-V": 17.16, "PBE0-D3(BJ)": 16.95, "r²SCAN-D4": 16.93, "B2GP-PLYP-D3(BJ)": 17.02}, "agreement": "They agree on its sign, and span 0.23 eV (1% of ωB97M-V's).", "of_which_eV": {"zero-point": -0.25, "spin–orbit": 0.0}, "dissociation_energy_of_P(NEtMe)2(OH)⁺_into_these_in_ωB97M-V_eV": 9.98}, {"dissociative attachment": "e⁻ + P(NEtMe)2(OH) → P(NEtMe)2⁻ + OH", "eV": {"ωB97M-V": 3.6, "PBE0-D3(BJ)": 3.49, "r²SCAN-D4": 3.46, "B2GP-PLYP-D3(BJ)": 3.58}, "agreement": "They agree on its sign, and span 0.14 eV (4% of ωB97M-V's).", "of_which_eV": {"zero-point": -0.29, "spin–orbit": 0.0}}, {"dissociative attachment": "e⁻ + P(NEtMe)2(OH) → P(NEtMe)2 + OH⁻", "eV": {"ωB97M-V": 2.48, "PBE0-D3(BJ)": 2.42, "r²SCAN-D4": 2.33, "B2GP-PLYP-D3(BJ)": 2.35}, "agreement": "They agree on its sign, and span 0.15 eV (6% of ωB97M-V's).", "of_which_eV": {"zero-point": -0.2, "spin–orbit": 0.0}}, {"ion pair": "e⁻ + P(NEtMe)2(OH) → P(NEtMe)2⁺ + OH⁻ + e⁻", "eV": {"ωB97M-V": 7.77, "PBE0-D3(BJ)": 7.81, "r²SCAN-D4": 7.7, "B2GP-PLYP-D3(BJ)": 7.59}, "agreement": "They agree on its sign, and span 0.22 eV (3% of ωB97M-V's).", "of_which_eV": {"zero-point": -0.1, "spin–orbit": 0.0}}]}], "notes": ["In ωB97M-V the lowest dissociative ionisation here is e⁻ + P(NEtMe)2(OH) → P(NEtMe)(OH) + NEtMe⁺ (rearranged) + 2 e⁻, at 8.27 eV. It's the lowest in the other methods too.", "Of the thresholds given, the lowest whose ion keeps its own bonds is e⁻ + P(NEtMe)2(OH) → P(NEtMe)(OH)⁺ + NEtMe + 2 e⁻, at 8.84 eV.", "In ωB97M-V the lowest dissociative attachment here is e⁻ + P(NEtMe)2(OH) → P(NEtMe)2 + OH⁻, at 2.48 eV. Another is lower in PBE0-D3(BJ) and r²SCAN-D4."]}, "structures": [{"species": "P(NEtMe)2(OH)", "spin": "singlet", "in_ωB97X-D3(BJ)": {"parts": [{"part": "P", "count": 1, "Hirshfeld_charge_e": 0.23}, {"part": "NEtMe", "count": 1, "distances_Å": {"P–N": 1.685}, "Hirshfeld_charge_e": -0.06}, {"part": "NEtMe", "count": 1, "distances_Å": {"P–N": 1.703}, "Hirshfeld_charge_e": -0.08}, {"part": "OH", "count": 1, "distances_Å": {"P–O": 1.657}, "Hirshfeld_charge_e": -0.09}], "angles_degrees": {"N–P–N": [110], "N–P–O": [95, 99]}, "zero_point_energy_eV": 6.52, "atoms_Å": "P 0.000 0.000 0.000; C -2.192 1.678 -2.191; C -1.413 0.361 -2.231; N -1.346 -0.339 -0.957; C -2.584 -0.943 -0.500; H -2.210 2.152 -3.186; H -1.727 2.383 -1.484; H -3.236 1.521 -1.877; H -1.861 -0.317 -2.980; H -0.379 0.557 -2.561; H -2.389 -1.564 0.382; H -2.990 -1.598 -1.292; H -3.362 -0.201 -0.242; C 0.809 3.124 2.178; C 0.155 2.520 0.937; N -0.383 1.184 1.163; C -1.624 1.138 1.916; H 1.638 2.487 2.524; H 0.093 3.229 3.008; H 1.209 4.126 1.957; H 0.901 2.447 0.129; H -0.642 3.197 0.569; H -2.451 1.643 1.380; H -1.911 0.093 2.096; H -1.509 1.625 2.898; O -0.151 -1.346 0.955; H 0.499 -1.300 1.666"}}, {"species": "P(NEtMe)2(OH)⁺", "spin": "doublet", "⟨S²⟩_in_ωB97M-V": 0.76, "starts_relaxed": {"by the learned potential": 38, "by DFT": 3}, "in_ωB97X-D3(BJ)": {"parts": [{"part": "P", "count": 1, "Hirshfeld_charge_e": 0.46, "Hirshfeld_spin": 0.47}, {"part": "NEtMe", "count": 1, "distances_Å": {"P–N": 1.614}, "Hirshfeld_charge_e": 0.2, "Hirshfeld_spin": 0.1}, {"part": "NEtMe", "count": 1, "distances_Å": {"P–N": 1.637}, "Hirshfeld_charge_e": 0.31, "Hirshfeld_spin": 0.34}, {"part": "OH", "count": 1, "distances_Å": {"P–O": 1.599}, "Hirshfeld_charge_e": 0.03, "Hirshfeld_spin": 0.09}], "angles_degrees": {"N–P–N": [111], "N–P–O": [101, 113]}, "zero_point_energy_eV": 6.545, "atoms_Å": "P 0.000 0.000 0.000; C 0.434 3.486 -1.023; C -0.678 2.529 -0.621; N -0.261 1.542 0.401; C -0.006 2.028 1.762; H 0.062 4.187 -1.785; H 0.790 4.083 -0.171; H 1.289 2.941 -1.451; H -1.542 3.076 -0.209; H -1.039 1.969 -1.498; H 0.255 1.187 2.418; H -0.912 2.514 2.157; H 0.823 2.751 1.775; C -1.755 -1.584 -2.809; C -1.346 -1.918 -1.379; N -1.379 -0.712 -0.523; C -2.667 -0.393 0.095; H -1.053 -0.867 -3.259; H -1.746 -2.502 -3.416; H -2.770 -1.163 -2.854; H -0.332 -2.339 -1.356; H -2.022 -2.660 -0.927; H -2.601 0.548 0.652; H -2.979 -1.202 0.773; H -3.419 -0.286 -0.701; O 0.924 -0.160 -1.296; H 1.874 -0.078 -1.123"}}], "run_times": ["ωB97X-D3(BJ) relaxations of a neutral species, with its vibrations, and its single points in four functionals and with spin–orbit coupling, and its ions at that structure, its Hartree–Fock orbitals and its dipole in small fields, in PySCF (27 atoms): 1,038 s on 16 vCPUs (Intel Xeon).", "search over the ions' shapes, conformers and spins, with the learned potential OrbMol-v2, 4 runs (12 to 27 atoms): 67 to 255 s each on 4 vCPUs (AMD EPYC).", "ωB97X-D3(BJ) relaxations of a cation, with its vibrations, and its single points in four functionals and with spin–orbit coupling, in PySCF (27 atoms): 1,984 s on 16 vCPUs (Intel Xeon).", "ωB97X-D3(BJ) relaxations of an anion, in PySCF (27 atoms): 265 s on 16 vCPUs (AMD EPYC).", "search over shapes, conformers and spins, with the learned potential OrbMol-v2 (15 atoms): 49 s on 4 vCPUs (AMD EPYC).", "ωB97X-D3(BJ) relaxations of a neutral species, with its vibrations, and its single points in four functionals and with spin–orbit coupling, and its ions at that structure, its Hartree–Fock orbitals and its dipole in small fields, in PySCF, 2 runs (15 to 25 atoms): 624 to 2,609 s each on 8 vCPUs (AMD EPYC).", "ωB97X-D3(BJ) relaxations of a cation, with its vibrations, and its single points in four functionals and with spin–orbit coupling, in PySCF, 2 runs (15 to 25 atoms): 314 to 1,936 s each on 8 vCPUs (AMD EPYC).", "ωB97X-D3(BJ) relaxations of an anion, with its vibrations, and its single points in four functionals and with spin–orbit coupling, in PySCF, 2 runs (15 to 25 atoms): 351 to 2,575 s each on 8 vCPUs (AMD EPYC).", "ωB97X-D3(BJ) relaxations of a neutral species, with its vibrations, and its single points in four functionals and with spin–orbit coupling, and its ions at that structure, its Hartree–Fock orbitals and its dipole in small fields, in PySCF, 2 runs (2 to 12 atoms): 21 to 809 s each on 4 vCPUs (AMD EPYC).", "ωB97X-D3(BJ) relaxations of a cation, with its vibrations, and its single points in four functionals and with spin–orbit coupling, in PySCF, 2 runs (2 to 12 atoms): 16 to 528 s each on 4 vCPUs (AMD EPYC).", "ωB97X-D3(BJ) relaxations of an anion, with its vibrations, and its single points in four functionals and with spin–orbit coupling, in PySCF, 2 runs (2 to 12 atoms): 16 to 595 s each on 4 vCPUs (AMD EPYC)."]}